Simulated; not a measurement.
{"formula": "La3TiAs5", "space_group": "P6_3/mcm", "property": "electric field gradients and quadrupole couplings", "method": {"name": "r²SCAN", "program": "dft", "known_error": "In our tests on 74 crystals, 83 quadrupole couplings of various elements lay typically 10% from the measured ones, and within 25% four times in five, though small ones can be far off."}, "notes": ["The gradients are for atoms at rest. Vzz is the tensor's principal value of largest size. A coupling is the size of eQVzz/h, for the isotope's tabulated quadrupole moment Q (Stone, IAEA, INDC(NDS)-0833, 2021). A site's number counts its element's sites in the structure's order."], "caution": "Some of these results are doubtful; see the notes after them.", "values": {"sites": {"La": {"Vzz_1e21_V_per_m2": -6.72, "asymmetry": 0.78, "isotope": "139La", "quadrupole_coupling_size_MHz": 33.4, "highest_NQR_line_MHz": 6.71}, "Ti": {"Vzz_1e21_V_per_m2": -2.83, "asymmetry": 0.0, "isotope": "49Ti", "quadrupole_coupling_size_MHz": 16.9, "highest_NQR_line_MHz": 3.62}, "As1": {"Vzz_1e21_V_per_m2": 26.1, "asymmetry": 0.0, "Vzz_axis": "along c (towards a neighbouring As)", "isotope": "75As", "quadrupole_coupling_size_MHz": 196, "highest_NQR_line_MHz": 98.0}, "As2": {"Vzz_1e21_V_per_m2": 6.01, "asymmetry": 0.74, "Vzz_axis": "along c", "isotope": "75As", "quadrupole_coupling_size_MHz": 45.2, "highest_NQR_line_MHz": 24.6}}}, "structure": {"cell": {"a": 9.021, "c": 5.969}, "sites": [["La", "6g", 0.3802, 0, 0.25], ["Ti", "2b", 0, 0, 0], ["As", "4d", "1/3", "2/3", 0], ["As", "6g", 0.7593, 0, 0.25]], "relaxed_in": "r²SCAN", "starting_structure": "a calculated one from the Open Quantum Materials Database"}, "ground_state": {"method": "r²SCAN", "program": "dft", "energy_above_hull_meV_per_atom": 23, "magnetic_order": "none"}, "notes_on_the_results": {"notes": ["At As1, a coarser mesh of k-points changes the gradient by 5%.", "By Löwdin's projections, As1's p orbital along the axis of Vzz holds 1.00 electrons, and the two across it 1.33 each on average; As2's p orbital along the axis of Vzz holds 1.23 electrons, and the two across it 1.28 each on average. These counts move charge from anions to cations, so they compare only between sites with like neighbours, and to about 0.03 electron. In our tests such counts followed large changes of a gradient, but not always those of about 10%.", "At La and Ti, a coarser mesh of k-points may change the gradient by up to a quarter, or by 0.04 × 10²¹ V/m² where it is small."]}, "run_times": {"this_property": ["r²SCAN single point with electric field gradients, 2 runs (18 atoms): 24 s (324 k-points) and 26 s (539 k-points) on 16 vCPUs (Intel Xeon).", "r²SCAN single point (18 atoms, 324 k-points): 31 s on 16 vCPUs (Intel Xeon).", "Together these used 22 vCPU-minutes."]}}